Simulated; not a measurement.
{"formula": "Y6RhTe2", "space_group": "P-62m", "property": "Bader charges", "method": {"name": "r²SCAN+rVV10, with Bader's analysis of the density", "program": "our DFT code", "known_error": "In our tests on over 100 crystals, our DFT code's and VASP's mean charges of an element differed by 0.01 e in the median, and by about 0.3 e at most, in perchlorates, where our DFT code's match a calculation with all the electrons."}, "notes": ["Sites are numbered by element in the order of the structure's list, and are given only where an element's atoms differ by 0.05 e or more.", "A Bader charge is not an oxidation state: in a salt it's usually smaller, and in an alloy it also counts how the atoms share the space.", "Our own script averages the atoms' charges, and gives any maximum of the density on a bond between two like atoms of a non-metal or metalloid to those atoms.", "Electrons between the atoms, as in an electride, count as an atom's unless the density has a maximum there.", "The values leave out spin–orbit coupling."], "caution": "The crystal's structure or ground state is in some doubt; see the notes after the results.", "values": {"mean_charges_e": {"Y": 1.15, "Rh": -2.95, "Te": -1.85}, "charges_of_unlike_sites_e": {"Y1": 1.11, "Y2": 1.2}, "mean_basin_volumes_Å3": {"Y": 20.5, "Rh": 36.2, "Te": 39.4}, "electrons_outside_the_atoms_per_formula_unit": 0.27}, "structure": {"cell": {"a": 8.331, "c": 3.993}, "sites": [["Y", "3f", 0.399, 0, 0], ["Y", "3g", 0.759, 0, 0.5], ["Rh", "1a", 0, 0, 0], ["Te", "2d", "1/3", "2/3", 0.5]], "relaxed_in": "r²SCAN+rVV10", "starting_structure": "a calculated one from the Alexandria database"}, "ground_state": {"method": "r²SCAN+rVV10", "program": "our DFT code", "energy_above_hull_meV_per_atom": 16, "magnetic_order": "ferromagnetic", "kind_of_order_is_decided_in_this_method": false}, "notes_on_the_results": {"notes": ["The density has maxima away from the nuclei, whose 0.27 electrons per formula unit belong to no atom.", "The remaining notes are on the crystal's structure and ground state.", "Another structure of this formula, one from the Materials Project in space group Pnma, lies 12 meV per atom below the crystal.", "The magnetic order is undecided, since the lowest states are too close to rank with confidence. DFT often gives a metal weak moments that the real one lacks, so this one's may not be real."]}, "run_times": {"this_property": ["Our DFT code, r²SCAN+rVV10 single point with Bader charges (9 atoms, 468 k-points, spin-polarised): 46 s on 16 vCPUs (AMD EPYC)."]}}